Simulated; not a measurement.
{"formula": "Cs2RbTaPo4", "space_group": "I-42m", "property": "effective masses", "method": {"name": "r²SCAN+rVV10 without spin–orbit coupling or phonons, as the bare bands' conductivity masses, averaged over each edge's carriers at 300 K", "program": "The DFT code and BoltzTraP2 26.3.1", "known_error": "Without spin–orbit coupling, masses in compounds of Tl, Pb, Bi, Po or At can be far off, and in our tests on two lead chalcogenides were about four times the measured ones or more."}, "notes": ["A carrier's mass is the harmonic mean over directions.", "The distance to the next band is the least at one k-point, among the states within 0.1 eV of the edge.", "Spin–orbit coupling on its heavy atoms can change the masses markedly.", "Spin–orbit coupling splits a degenerate valence top, and can make the holes' density-of-states mass lighter.", "Coordinates of k are in the reciprocal axes of the conventional cell.", "The remaining notes are on the crystal's structure and ground state.", "One compound that might be among its lowest competing phases, Ta₂₁Po₁₃ (structure by analogy, space group P6mm, with 136 atoms in its primitive cell), went uncalculated, so the energy above the hull may be too low.", "Nearly all the compounds of Po from which the hull is built are copies of like elements' compounds, so a missing competing phase is likelier than usual.", "Without spin–orbit coupling, the gap in r²SCAN+rVV10 of a compound of Pb, Bi or Po can be far wider than the real one, as it is in PbTe and Bi₂Te₃.", "With spin–orbit coupling a gap in r²SCAN+rVV10 is usually too narrow, so it needn't be nearer the real one than the gap without."], "structure": {"cell": {"a": 9.248, "c": 8.839}, "sites": [["Cs", "4c", 0, 0.5, 0], ["Rb", "2a", 0, 0, 0], ["Ta", "2b", 0, 0, 0.5], ["Po", "8i", 0.1694, 0.1694, 0.3236]], "relaxed_in": "r²SCAN+rVV10", "starting_structure": "a guess, made by putting other elements into another crystal's structure, with its cell estimated from like compounds, by learned potentials and a fit to DFT's volumes"}, "values": {"electron_mass_mₑ": 0.91, "electron_masses_by_direction_mₑ": {"in the ab plane": 0.81, "along c": 1.2}, "electron_density_of_states_mass_mₑ": 0.91, "effective_density_of_conduction_states_at_300_K_per_cm3": 2.2e+19, "conduction_bottom_at": "zone-boundary point k = (1, 0, 0)", "distance_to_the_next_conduction_band_eV": 0.04, "hole_mass_mₑ": 0.93, "hole_masses_by_direction_mₑ": {"in the ab plane": 0.88, "along c": 1.1}, "hole_density_of_states_mass_mₑ": 1.5, "effective_density_of_valence_states_at_300_K_per_cm3": 4.5e+19, "valence_top_at": "zone-boundary point k = (1, 0, 0)", "distance_to_the_next_valence_band_eV": 0.0}, "ground_state": {"method": "r²SCAN+rVV10", "program": "dft", "energy_above_hull_meV_per_atom": 23, "magnetic_order": "none"}, "notes_on_the_results": {"notes": ["Two bands meet at the valence top, to within 5 meV."]}, "run_times": {"this_property": ["r²SCAN+rVV10 single point with band energies, 2 runs (8 atoms, 3×3×3 k-mesh): 64 s (bands at 27 k-points) and 79 s (bands at 19 k-points) on 4 vCPUs (Intel Xeon).", "r²SCAN+rVV10 single point with band energies, 4 runs (8 atoms, 3×3×3 k-mesh): from 13 s (bands at 87 k-points) to 85 s (bands at 320 k-points) on 16 vCPUs, summing to 3.2 min.", "BoltzTraP2, band interpolation and Boltzmann transport (8 atoms, 5 bands, 191 irreducible k-points): 6 s on 4 vCPUs (Intel Xeon).", "Together these used 62 vCPU-minutes."]}}